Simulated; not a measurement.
{"formula": "BiVO4", "space_group": "I4_1/a", "property": "the electronic and static permittivities, Born charges and optical vibrations at Γ", "method": {"name": "the dielectric response, starting from the crystal as relaxed in r²SCAN+rVV10", "program": "our DFT code", "run_in": "r²SCAN+rVV10", "as_run": ["Our DFT code calculated the response to a field by perturbation theory in r²SCAN, and the vibrations at Γ from displacements in r²SCAN+rVV10, for the relaxed crystal."], "by_quantity": ["birefringence: r²SCAN, of the electrons alone, at long wavelengths; in size", "electronic permittivity: r²SCAN", "refractive index: r²SCAN, of the electrons alone, at long wavelengths"], "in_general": "Perturbation theory gives the electronic permittivity and, except in most magnets, the Born charges. Where it can't take the ground state's functional, another stands in. Harmonic vibrations give the ions' part. Against measurements, r²SCAN's electronic permittivity was typically 5% off (HSE06's 2%), at worst 31% high or 66% low, and the top frequency 3%. Across 120 crystals, r²SCAN's static permittivity was typically 4% off below 20, and 21% above. Our DFT code gives the electrons' response and force constants. A repeat uses VASP. Our own scripts take slopes where runs give only forces or Berry phases, impose symmetry and sum rules, find the modes, and apply Gonze and Lee's formulas."}, "notes": ["Our DFT code calculated the response to a field by perturbation theory in r²SCAN, and the vibrations at Γ from displacements in r²SCAN+rVV10, for the relaxed crystal."], "values": {"electronic_permittivity": "6.51 (in r²SCAN)", "static_permittivity": 58.1, "refractive_index": "2.552 (in r²SCAN)", "birefringence": "0.202 (in r²SCAN)", "lowest_optical_vibration_at_Γ_in_cm⁻¹": 66, "highest_vibration_at_Γ_without_the_longitudinal_shift_in_cm⁻¹": 828, "highest_vibration_at_Γ_with_the_longitudinal_shift_in_cm⁻¹": 892}, "structure": {"origin_choice": 2, "cell": {"a": 5.107, "c": 11.564}, "sites": [["Bi", "4a", 0, 0.25, 0.125], ["V", "4b", 0, 0.25, 0.625], ["O", "16f", 0.1398, -0.0009, 0.2958]], "relaxed_in": "r²SCAN+rVV10", "starting_structure": "a calculated one from the Materials Project"}, "notes_on_the_results": {"notes": ["Electronic permittivity ε∞, with the ions held: 6.85 in the plane of a and b and 5.83 along c, with a mean of 6.51. Well below the gap and above the vibrations, the mean gives a refractive index of 2.552, and the birefringence is 0.202, with the lower index for a field along c.", "Born charges in e, as means over directions: Bi +5.82, V +5.06 (principal values +4.00, +5.59 and +5.59), O −2.72 (principal values −5.00, −2.23 and −0.93).", "Static permittivity, with the ions free and the cell held: 55.2 in the plane of a and b and 63.9 along c, with a mean of 58.1. Of the 51.6 that the ions add to the mean, 27.4 comes from the vibration at 112 cm⁻¹ (kinetic energy 55% O, 26% Bi and 19% V) and 18.1 from that at 77 cm⁻¹ (35% Bi, 35% O and 30% V). The polar vibrations' mean frequency, weighted by what each adds and taken over inverse squares, is 98 cm⁻¹.", "Optical vibrations at Γ, without the longitudinal shift, run from 66 to 828 cm⁻¹, and number 33. The lowest one's kinetic energy is 91% Bi, and the highest one's 100% O. With the field that a long polar wave brings, the highest frequency in any direction is 892 cm⁻¹, and that vibration's kinetic energy is 68% O and 32% V."]}, "run_times": {"this_calculation": ["Our DFT code, r²SCAN+rVV10 finite-difference Γ-point phonons with their ground state (12 atoms, 128 k-points): 45 s on 16 vCPUs (AMD EPYC).", "Our DFT code, r²SCAN DFPT permittivity and Born charges with their ground state (12 atoms, 128 k-points, 128-point k-mesh for the density and further k-points of its own for the field's response): 6 s on 16 vCPUs (AMD EPYC).", "Together these used 14 vCPU-minutes."]}}